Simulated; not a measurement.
{"formula": "SrMnF4", "space_group": "Cmc2_1", "property": "magnetic ground state among collinear orders", "method": {"name": "r²SCAN+U (U = 1.7 eV on Mn)", "program": "dft", "known_error": "On oxides and halides with a U in our tests, it told rightly whether a magnet has a net moment or is an antiferromagnet in 158 of 184, missed measured ordered moments by 0.3 μB on average, and gave an order to 10 of 11 that really have none. Its competing phases and elements may have used any of our builds. Put on one zero, their energies agreed within 0.13 meV per atom in nine of ten, but about one magnetic run in fifty ended in another state."}, "notes": ["The moments are spins alone, and a site's is that within a sphere whose radius is about 0.4 of its atom's shortest bond.", "A label such as F3 counts that element's sites, in the structure's order.", "In our tests on five chlorides and bromides, the gap in r²SCAN with a U was up to 1.5 eV too narrow. We have tested no fluoride, whose gap may be several eV too narrow."], "caution": "Some of these results are doubtful; see the notes after them.", "structure": {"cell": {"a": 4.103, "b": 15.217, "c": 5.642}, "sites": [["Sr", "4a", 0, 0.1703, 0], ["Mn", "4a", 0, 0.4166, 0.054], ["F", "4a", 0, 0.0932, 0.5908], ["F", "4a", 0, 0.296, 0.2643], ["F", "4a", 0, 0.3269, 0.7721], ["F", "4a", 0, 0.4568, 0.4256]], "relaxed_in": "r²SCAN+U (U = 1.7 eV on Mn)", "starting_structure": "a guess, made by putting other elements into a known structure and scaling its cell"}, "values": {"magnetic_order": "antiferromagnetic", "kind_of_order_is_decided_in_this_method": true, "net_moment_μB_per_formula_unit": 0.0, "site_moments_μB": {"Mn": [4.19, -4.19], "F3": [0.03, -0.03]}, "list_of_orders": [{"order": "the ground state's order (spins opposed in all of the Mn–Mn pairs at 3.80 Å, all at 4.10 Å and half at 6.15 Å)", "energy_meV_per_magnetic_atom": -15.9}, {"order": "spins opposed in half of the Mn–Mn pairs at 3.80 Å, all at 4.10 Å and half at 6.15 Å", "energy_meV_per_magnetic_atom": -13.8}, {"order": "spins opposed in none of the Mn–Mn pairs at 3.80 Å, all at 4.10 Å and half at 6.15 Å", "energy_meV_per_magnetic_atom": -11.6}, {"order": "spins opposed in all of the Mn–Mn pairs at 3.80 Å, none at 4.10 Å and none at 6.15 Å", "energy_meV_per_magnetic_atom": -4.5}, {"order": "parallel spins", "energy_meV_per_magnetic_atom": 0}]}, "ground_state": {"method": "r²SCAN+U", "program": "dft", "energy_above_hull_meV_per_atom": 39}, "notes_on_the_results": {"notes": ["By their coarse meshes of k-points, the list's energies can be several meV off.", "Another structure of this formula, one from Alexandria in space group I4_1/a, lies 9 meV per atom below the crystal.", "Spins are opposed in all of the Mn–Mn pairs at 3.80 Å and in all at 4.10 Å. The spins form alternating (112) layers, 2.3 Å apart. The pairs that F bridges at over 140° are Mn–F–Mn at 4.10 Å (166°), all opposed.", "This is the lowest state found from eight collinear starts. The list's distances and energies, per Mn, are from rougher runs with fewer k-points, on the structure relaxed from parallel spins. With the full k-points, and relaxed only where that promised a gain, this state lies 15.9 meV per Mn below parallel spins. Relaxing this order promised next to no gain, so its structure is the one to which the parallel start relaxed. The list leaves out further states, from −4.5 up."]}}